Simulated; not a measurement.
{"formula": "ZnCrAsO6", "space_group": "P4_2nm", "property": "magnetic ground state among collinear orders", "method": {"name": "r²SCAN+U (U = 1 eV on Cr)", "program": "dft", "known_error": "On oxides and halides with a U in our tests, it told rightly whether a magnet has a net moment or is an antiferromagnet in 158 of 184, missed measured ordered moments by 0.3 μB on average, and gave an order to 10 of 11 that really have none. Its competing phases and elements may have used any of our builds. Put on one zero, their energies agreed within 0.13 meV per atom in nine of ten, but about one magnetic run in fifty ended in another state."}, "notes": ["The moments are spins alone, and a site's is that within a sphere whose radius is about 0.4 of its atom's shortest bond.", "A label such as O1 counts that element's sites, in the structure's order."], "caution": "Some of these results are doubtful; see the notes after them.", "structure": {"cell": {"a": 4.424, "c": 8.806}, "sites": [["Zn", "2a", 0, 0, 0], ["Cr", "2a", 0, 0, 0.3349], ["As", "2a", 0, 0, 0.6637], ["O", "4c", 0.1837, 0.1837, 0.4984], ["O", "4c", 0.2082, 0.2082, 0.8159], ["O", "4c", 0.2145, 0.2145, 0.1725]], "relaxed_in": "r²SCAN+U (U = 1 eV on Cr)", "starting_structure": "a calculated one from the Alexandria database"}, "values": {"magnetic_order": "ferromagnetic", "kind_of_order_is_decided_in_this_method": true, "net_moment_μB_per_formula_unit": 1.0, "magnetisation_T": 0.14, "site_moments_μB": {"Cr": 1.24, "O1": -0.07, "O2": -0.13, "O3": -0.05}, "list_of_orders": [{"order": "parallel spins", "energy_meV_per_magnetic_atom": 0}, {"order": "spins opposed in none of the Cr–Cr pairs at 4.42 Å and half at 5.40 Å", "energy_meV_per_magnetic_atom": 5.2}, {"order": "spins opposed in none of the Cr–Cr pairs at 4.42 Å and all at 5.40 Å", "energy_meV_per_magnetic_atom": 9.1}, {"order": "spins opposed in half of the Cr–Cr pairs at 4.42 Å and half at 5.40 Å", "energy_meV_per_magnetic_atom": 12.1}, {"order": "spins opposed in all of the Cr–Cr pairs at 4.42 Å and half at 5.40 Å", "energy_meV_per_magnetic_atom": 15.1}]}, "ground_state": {"method": "r²SCAN+U", "program": "dft", "energy_above_hull_meV_per_atom": 147}, "notes_on_the_results": {"notes": ["By their coarse meshes of k-points, the list's energies can be several meV off.", "This is the lowest state found from 13 collinear starts. The list's distances and energies, per Cr, are from rougher runs with fewer k-points, on the structure relaxed from parallel spins. With the two compared states relaxed and with the full k-points, the best other state of short period (spins opposed in none of the pairs at 4.42 Å and all at 5.40 Å) lies 8.7 meV per Cr higher. An order that turns over less often, as with two layers up and two down, or unevenly, as with one spin in four, lies closer to parallel spins, at +5.2 meV per Cr with the full k-points, but isn't counted as the best other state. The list leaves out the state without moments, which lies at +769.", "The electrons with a U may settle in several states, and this is the lowest that a search found in this cell.", "In our tests on oxides of tetravalent or pentavalent Cr, so narrow a gap in r²SCAN with a U was typically a quarter of HSE06's. So it may be several times too narrow, though the only one that we could set against measurement was too wide."]}}